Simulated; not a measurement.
{"formula": "Pt12Si5", "space_group": "I4/m", "property": "Bader charges", "method": {"name": "r²SCAN, with Bader's analysis of the density", "program": "our DFT code", "known_error": "In our tests on over 100 crystals, our DFT code's and VASP's mean charges of an element differed by 0.01 e in the median, and by about 0.3 e at most, in perchlorates, where our DFT code's match a calculation with all the electrons."}, "notes": ["Sites are numbered by element in the order of the structure's list, and are given only where an element's atoms differ by 0.05 e or more.", "A Bader charge is not an oxidation state: in a salt it's usually smaller, and in an alloy it also counts how the atoms share the space.", "Our own script averages the atoms' charges, and gives any maximum of the density on a bond between two like atoms of a non-metal or metalloid to those atoms.", "Electrons between the atoms, as in an electride, count as an atom's unless the density has a maximum there.", "The values leave out spin–orbit coupling.", "The remaining notes are on the crystal's structure and ground state.", "A real form can lie above another if it is made at high pressure or temperature. DFT can also misrank two forms, as r²SCAN puts rutile above anatase, and hcp Co above bcc."], "caution": "The crystal's structure or ground state is in some doubt; see the notes after the results.", "structure": {"cell": {"a": 9.53, "c": 5.527}, "sites": [["Pt", "8h", 0.0552, 0.3674, 0], ["Pt", "16i", 0.1217, 0.8255, 0.2499], ["Si", "2a", 0, 0, 0], ["Si", "8h", 0.1967, 0.5768, 0]], "relaxed_in": "r²SCAN", "starting_structure": "a calculated one from the Materials Project"}, "values": {"mean_charges_e": {"Pt": -0.63, "Si": 1.5}, "charges_of_unlike_sites_e": {"Pt1": -0.57, "Pt2": -0.65, "Si1": 1.69, "Si2": 1.46}, "mean_basin_volumes_Å3": {"Pt": 17.5, "Si": 8.1}}, "ground_state": {"method": "r²SCAN", "program": "our DFT code", "energy_above_hull_meV_per_atom": 122, "magnetic_order": "none"}, "notes_on_the_results": {"notes": ["The remaining notes are on the crystal's structure and ground state.", "Another structure of this formula, one from the Materials Project in space group P4/n, lies 30 meV per atom below the crystal."]}, "run_times": {"this_property": ["Our DFT code, r²SCAN single point with Bader charges (17 atoms, 360 k-points): 23 s on 16 vCPUs (AMD EPYC)."]}}